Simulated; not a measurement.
{"formula": "Na3CoSn3S8", "space_group": "R-3m", "property": "relaxed structure and formation energy", "method": {"name": "r²SCAN", "program": "dft", "known_error": "On compounds other than oxides and halides in our tests, it missed measured formation enthalpies by 0.06 eV per atom and volumes by 1.6% on average. Its competing phases and elements may have used any of our builds. Put on one zero, their energies agreed within 0.13 meV per atom in nine of ten, but about one magnetic run in fifty ended in another state."}, "notes": ["A learned potential took the relaxation's first steps, and DFT finished it. No distortion of lower symmetry was looked for, except any that an order of spins or orbitals brings, so the crystal may be unstable against one.", "The values with spin–orbit coupling rest on a further run, with no atom moved and the spins started along c. All the others leave it out.", "The hull is built from a list of measured and predicted phases of these elements, in the same method. Most of those were relaxed by a learned potential and then loosely by DFT, which in a few left the potential's cell as it was.", "In our tests the cohesive energies of 22 transition metals missed by 0.4 eV per atom on average, and a compound carries its elements' errors in proportion.", "A label such as S1 counts that element's sites, in the structure's order.", "Our list of phases has no other structure of this formula, so none was compared.", "Its gap is called direct or indirect in the zone of the magnetic cell, which is twice as large as the crystal's primitive cell and folds its bands.", "r²SCAN can choose the wrong magnetic order, or give one to a crystal that really has none."], "caution": "Some of these results are doubtful; see the notes after them.", "values": {"formation_energy_eV_per_atom": -0.772, "energy_above_hull_meV_per_atom": 52, "cohesive_energy_eV_per_atom": 3.53, "band_gap_eV": 0.31, "gap_is_direct": true, "least_direct_gap_eV": 0.31, "density_g_per_cm3": 3.8, "volume_Å3_per_atom": 21.58, "magnetic_order": "antiferromagnetic", "kind_of_order_is_decided_in_this_method": false, "net_moment_μB_per_formula_unit": 0.0, "formation_energy_with_spin_orbit_eV_per_atom": -0.768, "band_gap_with_spin_orbit_eV": 0.31, "dimensions_of_bonding": 3, "is_polar": false, "nearest_neighbours_Å": {"Co–S": 2.48, "Sn–S": 2.57, "Na–S": 2.82}, "neighbours": {"Na": "6 S (2 at 2.82 and 4 at 2.92 Å) [NaS₆ octahedron, angles 76 to 104°]", "Co": "6 S at 2.48 Å [CoS₆ octahedron]", "Sn": "6 S (4 at 2.57 and 2 at 2.65 Å) [SnS₆ octahedron, angles 83 to 97°]", "S1": "3 Sn at 2.65 Å and 3 Na at 2.82 Å", "S2": "1 Co at 2.48 Å, 2 Sn at 2.57 Å and 2 Na at 2.92 Å"}, "shortest_distances_of_other_pairs_Å": {"Na–Na": 3.72, "Co–Sn": 3.72, "Sn–Sn": 3.72}, "lowest_mixture_of_other_formulas": [{"formula": "Na2SnS3", "space_group": "C2/c", "share_of_atoms": 0.6, "formation_energy_eV_per_atom": -1.033, "structure_is_by_analogy": true}, {"formula": "Sn2S3", "space_group": "Pnma", "share_of_atoms": 0.222, "formation_energy_eV_per_atom": -0.491, "structure_is_from": "the Materials Project"}, {"formula": "Co3S4", "space_group": "Fd-3m", "share_of_atoms": 0.156, "formation_energy_eV_per_atom": -0.541, "structure_is_from": "the Materials Project"}, {"formula": "SnS", "space_group": "Pnma", "share_of_atoms": 0.022, "formation_energy_eV_per_atom": -0.488, "structure_is_from": "the Materials Project"}], "energy_above_that_mixture_meV_per_atom": 52}, "structure": {"cell": {"a": 7.438, "c": 20.268}, "sites": [["Na", "9d", 0.5, 0, 0.5], ["Co", "3a", 0, 0, 0], ["Sn", "9e", 0.5, 0, 0], ["S", "6c", 0, 0, 0.2565], ["S", "18h", 0.1606, 0.8394, 0.067]], "relaxed_in": "r²SCAN", "before_relaxation": {"source": "a calculated one from the Alexandria database", "space_group": "R-3m", "cell": {"a": 7.484, "c": 20.656}, "sites": [["Na", "9d", 0.5, 0, 0.5], ["Co", "3a", 0, 0, 0], ["Sn", "9e", 0.5, 0, 0], ["S", "6c", 0, 0, 0.2568], ["S", "18h", 0.1474, 0.8526, 0.0656]]}}, "notes_on_the_results": {"notes": ["Through its 6 S, Na shares edges with 4 Na, 2 Co and 4 Sn, and corners with 6 Sn. Through its 6 S, Co shares edges with 6 Na and 6 Sn. Through its 6 S, Sn shares edges with 4 Na, 2 Co and 4 Sn, and corners with 6 Na.", "The formation energy is relative to bcc Na, ferromagnetic fcc Co (lower in r²SCAN than its usual form), grey Sn and orthorhombic S₈.", "The magnetic order is undecided, since the states that were compared may fill their orbitals differently.", "In its magnetic order, a distortion shifts atoms by up to 0.01 Å, which is averaged out in the structure that is given.", "Spin–orbit coupling changes the gap by at most a third, and on average narrows the direct gaps by under a third of the least one, so the bands are taken not to be inverted by it. Its band edges weren't searched for again with spin–orbit coupling, so its gap with that may be too wide.", "Without a U, the gap in r²SCAN of a compound with moments on an open d shell can be several times too narrow."]}, "run_times": {"relaxation_and_ground_state": ["The learned potential PET-OMat, first guess at the structure, which DFT may not use (15 atoms): 9 s on 4 vCPUs (Intel Xeon).", "r²SCAN single point, 5 runs (15 atoms): from 18 s (3×3×3 k-mesh, spin-polarised) to 34 s (50 k-points, spin-polarised, light settings) on 4 vCPUs (Intel Xeon), summing to 2.0 min.", "r²SCAN single point, 4 runs (30 atoms, spin-polarised): from 10 s (60 k-points) to 34 s (64 k-points, light settings) on 16 vCPUs, summing to 96 s.", "r²SCAN relaxation (15 atoms, 5×5×5 k-mesh, spin-polarised, 10 steps): 86 s on 16 vCPUs (AMD EPYC).", "r²SCAN single point (15 atoms, 100 k-points, spin-polarised, light settings): 49 s on 4 vCPUs (Intel Xeon).", "r²SCAN single point, 3 runs (spin-polarised): from 17 s (30 atoms, 50 k-points, light settings) to 44 s (15 atoms, 320 k-points) on 16 vCPUs (Intel Xeon), summing to 80 s.", "r²SCAN relaxation (30 atoms, 36 k-points, spin-polarised, 5 steps): 41 s on 16 vCPUs (Intel Xeon).", "r²SCAN single point with band energies, 3 runs (30 atoms, spin-polarised): from 33 s (18 k-points, bands at 16 k-points) to 91 s (60 k-points, bands at 96 k-points) on 16 vCPUs (Intel Xeon), summing to 2.9 min.", "r²SCAN+SOC single point with band energies (30 atoms, 18 k-points, bands at 16 k-points): 31 s on 16 vCPUs (AMD EPYC).", "Together these used 2.4 vCPU-hours."]}}